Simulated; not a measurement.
{"formula": "HgBeS2", "space_group": "Pna2_1", "property": "point defect", "of": {"defect": "Hg vacancy"}, "method": {"name": "r²SCAN supercell at one k-point, searched from several starting structures in PBEsol, corrected for its size, and set against HSE06's band edges", "program": "VASP 6.6.1, with our DFT code for the band edges and the permittivity, and pydefect 0.10.1 for the correction", "known_error": "This sort of defect wasn't checked systematically, but donors' levels deeper than 0.1 eV were 0.4 eV from measured ones on average, and anion vacancies' 0.6 eV, and localised holes were up to 0.8 eV too deep; formation energies were 0.5 eV off for Schottky and Frenkel pairs, nearly all in halides, and a like calculation of neutral oxygen vacancies was 0.8 eV off."}, "notes": ["Charges from +4 to −2 were calculated, in a supercell of 64 atoms whose images lie 11.8 Å apart. There, at one mean-value k-point, away from Γ, VASP relaxed 40 defect structures with PBEsol, and then, with r²SCAN, the best at each charge that the defect held. A relaxation stops, often at its first step in the second functional, once it is predicted to gain under 4 meV more in the first or 8 meV in the second, and that gain is counted. One that runs out of steps may have up to 50 meV left. The size correction (after Kumagai and Oba) uses a static permittivity of 12.7 to 13.5 by axis.", "At a charge of 0 or above, the vacancy's holes can bond the anions around it in many ways. So further starting structures brought those anions together, or moved one towards the empty site. The most promising new structures, if any, were also relaxed in r²SCAN, and count where it finds them clearly lower. A still lower one isn't ruled out.", "The remaining notes are on the crystal's structure and ground state.", "The gap in r²SCAN is typically 20 to 30% too narrow, by our tests."], "caution": "Some of these results are doubtful; see the notes after them.", "structure": {"cell": {"a": 6.446, "b": 7.65, "c": 6.249}, "sites": [["Hg", "4a", 0.0867, 0.1249, 0], ["Be", "4a", 0.0701, 0.6254, 0.0065], ["S", "4a", 0.0507, 0.5936, 0.6683], ["S", "4a", 0.1122, 0.1553, 0.5956]], "relaxed_in": "r²SCAN", "starting_structure": "a calculated one from the Alexandria database"}, "values": {"host_band_gap_eV": 2.58, "stable_charges": [2, -1, -2], "further_charges_may_be_stable": true, "transition_levels": [{"charges": "+2/-1", "above_valence_band_eV": 0.78, "below_conduction_band_eV": 1.8}, {"charges": "-1/-2", "above_valence_band_eV": 0.79, "below_conduction_band_eV": 1.78, "kind": "hole localised at the defect"}], "formation_energy_with_fermi_level_at_valence_band_top_eV": {"+4": 0.56, "+2": 0.56, "0": 2.16, "-1": 2.89, "-2": 3.68}, "formation_energy_with_fermi_level_in_mid_gap_eV": 1.11, "growth_for_these_energies": {"favours_the_defect": "most", "chemical_potentials_from_elements_at_0_K_eV": {"Hg": -0.48}, "in_equilibrium_with": ["the phases into which the crystal would decompose, in its place", "elemental S", "solid HgS from the Materials Project"]}, "opposite_growth": {"chemical_potentials_from_elements_at_0_K_eV": {"Hg": 0.0}, "in_equilibrium_with": ["the phases into which the crystal would decompose, in its place", "elemental Hg"], "adds_to_formation_energy_eV": 0.48}, "unpaired_electrons": {"+2": 0, "-1": 1, "-2": 0}, "capture_of_a_carrier": {"charge_before": -1, "captures": "electron", "zero_phonon_line_eV": 1.78, "relaxation_energy_eV": 0.43, "mean_phonon_energy_meV": 44, "huang_rhys_factor": null, "classical_barrier_to_nonradiative_capture_eV": 1.05, "emission_peak_if_radiative_eV": 1.35, "emission_width_at_300_K_eV": 0.39}}, "ground_state": {"method": "r²SCAN", "program": "our DFT code", "energy_above_hull_meV_per_atom": 44, "magnetic_order": "none"}, "notes_on_the_results": {"notes": ["Aligned by the mean electrostatic potential, HSE06's valence-band top lies 0.40 eV below r²SCAN's, and its conduction-band bottom 0.19 eV above r²SCAN's, whose gap is 1.99 eV with the supercell's settings. These values leave out spin–orbit coupling, which hardly changes the ground state's gap. Unless it is said below, a deep level stays put while those edges move, so its depth changes by that edge's shift.", "The level (+2/−1) takes more than one electron at once (negative U), and there the charge +1 lies at most 1.56 eV higher (as −1 with free holes) and 0 lies 0.05 eV higher. At the level (−1/−2) the hole is localised on a single S (one with 2 Be and 1 Hg neighbours). Its energy is taken from the orbital that it empties, in the distorted cell with that orbital filled, since r²SCAN would spread it out, and moves with the valence-band top from r²SCAN to HSE06.", "At a charge of −2, its 4 nearest S (at first 2.54 to 2.57 Å away) move about 0.1 Å inwards. At a charge of +2, one S atom nearby moves 2.9 Å, into the empty site, and then has 2 S at 2.10 to 2.14 Å. At a charge of −1 the defect has the localised hole. 66% of its orbital is on one S. The S's 2 bonds to Be, of 2.07 Å, lengthen by 0.08 Å, and its bond to Hg, of 2.44 Å, lengthens by 0.14 Å. The S moves 0.18 Å relative to those neighbours.", "At a charge of +4 it or the atoms near it can rearrange, but the best such structure that was found misses being stable by 0.00 eV where it comes nearest: one S atom nearby moves 2.4 Å, into the empty site, and then has 2 S at 1.97 to 2.14 Å, while one other S atom moves 1.7 Å towards the site, and 4 atoms have between them formed 3 S–S bonds of 1.97 to 2.14 Å.", "These energies put the crystal 44 meV per atom above its competing phases of other formulas, so it is taken as level with them, which narrows the chemical potentials' range or fixes them.", "At a charge of −1 the defect can capture an electron from the conduction-band bottom, which frees 1.78 eV. The atoms then move, by 4.9 amu^½ Å in mass-weighted distance, and give 0.43 eV to phonons, so the emission peaks at 1.35 eV. Of that relaxation, 0.12 eV is the correction for the cell's size, mostly for the ions' polarisation beyond it. The motion and its forces are only those within the cell. By the forces that set off that motion, the phonons' mean energy is 44 meV, and so the Huang–Rhys factor is 9.8. That makes the band 0.33 eV wide at half its height in the cold, and 0.39 eV at 300 K. The two states' parabolas cross 1.1 eV up, which is the classical barrier to capture without light. Any error in HSE06's gap passes into these energies. Stiff modes rule the phonons' mean energy, and far softer ones the atoms' motion, so that Huang–Rhys factor can't be trusted. In our tests in GaN, this method's emission peaks were 0.15 to 0.9 eV too low.", "These further numbers aren't settled. A state at a charge of +3 isn't counted, since this method can't put a further, loosely held hole on the same footing as the trapped first one. If it is counted, then by r²SCAN's own states, at +4, +3, +2, +1, 0 and −2, without the trapped one, (+3/+2) lies 0.14 eV above the valence-band top.", "With the Fermi level less than 0.74 eV below the conduction-band bottom its energy is below zero, so it would form until it had pushed the Fermi level back.", "Only the nearest neighbours are listed, so longer bonds may be left out. HSE06 often makes so wide a gap too narrow, by a few tenths of an eV or, in the widest, by over 2 eV, so levels may lie further from one edge or both than is given, and one just inside the true gap may be missed. The edges' error also passes into the formation energies of charged states, and of those with a shallow or localised carrier."]}, "run_times": {"this_property": ["Our DFT code, r²SCAN single point (16 atoms, 36 k-points): 13 s on 4 vCPUs (AMD EPYC).", "Our DFT code, HSE06 single point (16 atoms, 36 k-points): 59 s on 16 vCPUs (AMD EPYC).", "Our DFT code, r²SCAN single point with band energies (16 atoms, 64 k-points, bands at 4 k-points): 16 s on 4 vCPUs (AMD EPYC).", "Our DFT code, r²SCAN DFPT Γ-point phonons, permittivity and Born charges with their ground state (16 atoms, 54 k-points, further k-points of its own for the field's response): 54 s on 16 vCPUs (AMD EPYC).", "pydefect, finite-size charge corrections, 42 runs: 2 to 3 s each on 4 vCPUs (AMD EPYC), summing to 92 s.", "Its runs, timed or not, include those on the perfect crystal, and any on an element, but not those behind its hull of competing phases."]}}